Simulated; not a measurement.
{"formula": "Rb2HgUCl6", "space_group": "P2_1/m", "property": "orbital make-up of the electronic states", "method": {"name": "r²SCAN+rVV10, with Löwdin's projections of the states", "program": "our DFT code", "known_error": "In our tests on 61 crystals, our DFT code and VASP agreed within 0.05 eV on a centre and 1 point on a share nine times in ten, but another choice of orbitals often changes a share by 10 to 60% of itself, and typically moves a centre by 0.1 eV, or by 0.3 for an early metal's d and 0.7 for a metal's p."}, "notes": ["Our DFT code projects the states on free atoms' orbitals, made orthogonal by Löwdin's method, and our own script averages over energy, so counts and shares are approximate.", "A shell's centre is the mean energy of the middle 80% of its filled states, over all its element's atoms, and its marks are the means around their 10% and 90% points. Its count includes its share of the bonds, so a formally empty shell has one too.", "Energies are from the valence-band top, and states are counted down to −12 eV, or −17 for Rb 4p, Hg 5d, U 6d and Cl 3p. A shell may have gaps between its marks, so its centre is a mean and needn't be a level. Weight in a distant band can pull a mark far out, and the centre too.", "In reality the 5f states of U are much changed by spin–orbit coupling and by correlation, which are left out, so their figures are only a rough guide.", "The shares of the highest filled and the lowest empty state are means over any states that are degenerate with them. Those within 0.3 eV can differ, since a flatter band nearby can outweigh that state.", "The rest of the states lies in shells that aren't named, such as most elements' outer s, or in no orbital, as between the atoms. Most metals' empty p shells aren't projected on, so their neighbours' counts and shares take in part of that weight.", "The d shell of U is wide enough to take in part of the neighbours' states, so its weight in the filled states can be too high.", "These states are calculated without spin–orbit coupling, which would split Hg 5d and Rb 4p.", "The remaining notes are on the crystal's structure and ground state.", "The ground state's moments on uranium are the spins alone, without the orbital moments that spin–orbit coupling brings. The real moments on uranium, and their order, may be quite different, or they may vanish.", "r²SCAN puts the filled 5f levels of uranium too high and the empty ones too low, so the real gap may be much wider than r²SCAN's, as it was by 1.5 to 2 eV in our tests of three dioxides.", "With spin–orbit coupling a gap in r²SCAN+rVV10 is usually too narrow, so it needn't be nearer the real one than the gap without.", "r²SCAN+rVV10 can choose the wrong magnetic order, or give one to a crystal that really has none."], "caution": "The crystal's structure or ground state is in some doubt; see the notes after the results.", "values": {"filled_shells": {"Rb 4p": {"electrons_per_atom": 6.0, "centre_eV": -10.79, "lower_mark_eV": -10.9, "upper_mark_eV": -10.7}, "Hg 5d": {"electrons_per_atom": 10.0, "centre_eV": -5.01, "lower_mark_eV": -5.1, "upper_mark_eV": -4.8}, "U 6d": {"electrons_per_atom": 2.2, "centre_eV": null, "lower_mark_eV": null, "upper_mark_eV": -3.5}, "U 5f": {"electrons_per_atom": 2.8, "centre_eV": -0.96, "lower_mark_eV": -3.2, "upper_mark_eV": 0.0}, "Cl 3p": {"electrons_per_atom": 5.4, "centre_eV": -3.31, "lower_mark_eV": -4.3, "upper_mark_eV": -2.5}}, "shares_within_0.3_eV_of_the_valence_band_top_percent": {"U 5f": 91, "Cl 3p": 8, "the rest": 1}, "shares_within_0.3_eV_of_the_conduction_band_bottom_percent": {"U 5f": 85, "Cl 3p": 12, "the rest": 2}, "shares_of_the_highest_filled_state_percent": {"U 5f": 90, "Cl 3p": 10}, "shares_of_the_lowest_empty_state_percent": {"U 5f": 86, "Cl 3p": 11, "the rest": 3}, "other_spins_edge_below_the_valence_band_top_eV": 0.96, "other_spins_edge_above_the_conduction_band_bottom_eV": 0.81, "top_and_bottom_have_opposite_spins": false}, "structure": {"cell": {"a": 8.632, "b": 7.17, "c": 11.346, "beta": 105.33}, "sites": [["Rb", "2e", 0.179, 0.25, 0.0743], ["Rb", "2e", 0.2604, 0.25, 0.5654], ["Hg", "2e", 0.5985, 0.25, 0.146], ["U", "2e", 0.8253, 0.25, 0.706], ["Cl", "2e", 0.7992, 0.25, 0.932], ["Cl", "2e", 0.8488, 0.25, 0.4803], ["Cl", "4f", 0.0549, 0.003, 0.7755], ["Cl", "4f", 0.3942, 0.0105, 0.3434]], "relaxed_in": "r²SCAN+rVV10", "starting_structure": "a calculated one from the Alexandria database"}, "ground_state": {"method": "r²SCAN+rVV10", "program": "our DFT code", "energy_above_hull_meV_per_atom": 78, "magnetic_order": "ferromagnetic", "kind_of_order_is_decided_in_this_method": false}, "notes_on_the_results": {"notes": ["Part of U 6d lies far down, among the s bands, which pull its lower mark down to −15.6 eV, and can pull its centre too, which comes out at −6.26 eV, so neither is given as a value.", "The highest energy at which Rb 4p holds most of the states is −10.72 eV, and the next band begins 5.60 eV above that.", "The remaining notes are on the crystal's structure and ground state.", "The crystal's relaxation began in space group Pmmn with 20 atoms in the primitive cell, and didn't keep that symmetry.", "A partly filled 5f shell has several states in r²SCAN, and a calculation can end in one that is up to 0.1 eV per atom above the lowest, with another gap and another ranking of the magnetic orders. An order of the 5f electrons can distort a crystal far more here than it really does: in our tests it strained a cubic one by 3.5%. In our tests against measurement, r²SCAN bound uranium's fluorides and chlorides too strongly, by 0.06 to 0.24 eV per atom, and most at its highest valences.", "The magnetic order is undecided, since the lowest states are too close to rank with confidence."]}, "run_times": {"this_property": ["Our DFT code, r²SCAN+rVV10 single point with density of states (40 atoms, 36 k-points, 160-point k-mesh for the density of states, spin-polarised): 11 min on 16 vCPUs (Intel Xeon)."]}}